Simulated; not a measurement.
{"formula": "BaZnIn2Sn", "space_group": "Imm2", "property": "optical response and colour of a metal", "method": {"name": "r²SCAN", "program": "dft", "known_error": "In our tests on 21 metals, its reflectance near 633 nm missed the measured one by 4 percentage points in the median, but by 19 to 28 in copper, TiN and AuAl₂, and in an earlier test by 38 in VN."}, "notes": ["The spectrum is that of independent particles, without local fields or spin–orbit coupling. The free electrons' damping isn't calculated, but taken as 0.1 eV. The transitions between bands are smeared by 0.1 eV, and their lifetimes, which would smooth peaks and dips, are left out.", "A reflectance is a flat surface's at normal incidence, and the colour is that of its mirror reflection in daylight. They and ε are means over polarisations. The film is free-standing and has that mean ε, and the sunlight is AM1.5G. The sphere is far smaller than the wavelength, and a value for a range is a mean over photon energy. The dip is the lowest clear local minimum from 390 to 750 nm, and its place is only rough.", "The lowest plasmon is taken as the first energy at which ε₁ rises through zero with an ε₂ under 2, or under 5 if that zero is sharp. The strongest peak of energy loss can lie far higher. Over 8 eV ε₁ often grazes zero, so the plasmon can be many eV wide, and another zero could have counted. Its energy hasn't been tested against measurement."], "caution": "The crystal's structure or ground state is in some doubt; see the notes after the results.", "values": {"unscreened_plasma_energy_of_free_electrons_eV": 3.9, "least_unscreened_plasma_energy_over_polarisations_eV": 2.37, "polarisation_of_plasmon_and_onset": "along b", "lowest_plasmon_eV": 10.61, "interband_onset_eV": null, "reflectance_percent": {"450 nm": 61, "550 nm": 58, "633 nm": 58, "650 nm": 58}, "permittivity_at_633_nm": {"ε1": -1.6, "ε2": 23}, "dip_in_reflectance": {"wavelength_nm": 550, "reflectance_percent": 58}, "interband_ε2": {"0.5 eV": 83, "0.75 eV": 41, "1 eV": 28, "1.25 eV": 25, "1.5 eV": 28, "2 eV": 23, "3 eV": 17, "5 eV": 4.3}, "plasmonic_quality_−ε1/ε2_at_633_nm": 0.07, "colour_CIELAB": {"L*": 81, "a*": 1, "b*": -2, "C*": 2}, "sunlight_absorbed_by_an_opaque_piece_percent": 37, "daylight_through_a_10_nm_film_percent": 20, "width_of_hyperbolic_range_eV": 0.0, "absorption_of_a_small_sphere_in_water_um2_per_um3": {"400 to 700 nm": 13, "700 to 1350 nm": 4.5}, "mean_interband_ε2_from_800_to_2500_nm": 36}, "structure": {"cell": {"a": 4.845, "b": 4.898, "c": 11.699}, "sites": [["Ba", "2a", 0, 0, 0], ["Zn", "2a", 0, 0, 0.3795], ["In", "2a", 0, 0, 0.6072], ["In", "2b", 0, 0.5, 0.2594], ["Sn", "2b", 0, 0.5, 0.757]], "relaxed_in": "r²SCAN", "starting_structure": "a calculated one from the Alexandria database"}, "ground_state": {"method": "r²SCAN", "program": "dft", "energy_above_hull_meV_per_atom": 21, "magnetic_order": "none"}, "notes_on_the_results": {"notes": ["The free electrons' plasma energy is 3.90 eV (4.3 along a, 4.7 along b and 2.4 along c). The plasmon is given for light polarised along b, where the crystal conducts best. With the transitions between bands, the lowest plasmon lies at 10.61 eV, where that polarisation's ε₁ rises through zero and ε₂, with the free electrons' part, is 0.39.", "For light polarised along b, the ε₂ of the transitions between bands is already over 1 at 0.3 eV, the lowest energy that is looked at, so no onset is given. A clear window, in which it stays under 1 just above the plasmon, is looked for only where the plasmon lies under 5 eV.", "At 633 nm, by axis, ε is −4.3 + 21i along a, −4.9 + 22i along b and 4.3 + 26i along c. Depending on the polarisation, it reflects 59% along a, 60% along b and 56% along c, a contrast of 4 points.", "The absorption of a small sphere of it in water has no strong, clear peak between 0.5 and 5 eV, but rises to 116 μm² per μm³ by 5 eV. The sphere's plasmon needs ε₁ near −3.5 and a small ε₂.", "From 0.33 eV to 2.39 eV, ε₁ is negative for one polarisation and positive for another. But to count as hyperbolic it has to be larger in size than ε₂ in both, and no such range is 0.05 eV wide. Within that stretch it comes nearest at 1.03 eV, where ε is −22 + 29i along a, −29 + 33i along b and 19 + 23i along c.", "The remaining notes are on the crystal's structure and ground state.", "Another structure of this formula, one built by analogy with a form of BaAgIn₂Sn, in space group I4mm, lies 14 meV per atom below the crystal."]}, "run_times": {"this_property": ["r²SCAN single point with independent-particle optics (5 atoms, 480 k-points, 240-point k-mesh for the optics, 76 bands, k·p interpolation between the k-points): 1.8 min on 4 vCPUs (Intel Xeon)."]}}